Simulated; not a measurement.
{"formula": "CsCuHgS2", "space_group": "P2/c", "property": "electric field gradients and quadrupole couplings", "method": {"name": "r²SCAN+rVV10", "program": "dft", "known_error": "These runs use's own PAW data, which differ from the ground state's."}, "notes": ["The gradients are for atoms at rest. Vzz is the tensor's principal value of largest size. A coupling is the size of eQVzz/h, for the isotope's tabulated quadrupole moment Q (Stone, IAEA, INDC(NDS)-0833, 2021).", "Spin–orbit coupling is left out, which can move the gradients at and beside Hg. In our tests it moved some heavy elements' by next to nothing, and Bi's in Bi₂Se₃ by over half.", "We haven't compared a gradient at Hg with measurement, so the known error doesn't cover it.", "The remaining notes are on the crystal's structure and ground state.", "r²SCAN+rVV10 puts Cu's and Ag's filled d levels too high, so such a compound's gap is typically 0.6 to 1.1 eV too narrow, and can close."], "structure": {"cell": {"a": 7.815, "b": 5.762, "c": 6.54, "beta": 115.83}, "sites": [["Cs", "2e", 0, 0.2553, 0.25], ["Cu", "2b", 0.5, 0.5, 0], ["Hg", "2f", 0.5, 0.939, 0.25], ["S", "4g", 0.2868, 0.2367, 0.9133]], "relaxed_in": "r²SCAN+rVV10", "starting_structure": "a calculated one from the Alexandria database"}, "values": {"sites": {"Cs": {"Vzz_1e21_V_per_m2": 5.97, "asymmetry": 0.29, "isotope": "133Cs", "quadrupole_coupling_size_MHz": 0.495, "highest_NQR_line_MHz": 0.105}, "Cu": {"Vzz_1e21_V_per_m2": -10.7, "asymmetry": 0.31, "isotope": "63Cu", "quadrupole_coupling_size_MHz": 57.1, "highest_NQR_line_MHz": 29.0}, "Hg": {"Vzz_1e21_V_per_m2": -18.5, "asymmetry": 0.5, "Vzz_axis": "at 23° to its shortest bond (to S)", "isotope": "201Hg", "quadrupole_coupling_size_MHz": 173, "highest_NQR_line_MHz": 90.0}, "S": {"Vzz_1e21_V_per_m2": 6.06, "asymmetry": 0.64, "isotope": "33S", "quadrupole_coupling_size_MHz": 10.2, "highest_NQR_line_MHz": 5.42}}}, "ground_state": {"method": "r²SCAN+rVV10", "program": "dft", "energy_above_hull_meV_per_atom": 47, "magnetic_order": "none"}, "run_times": {"this_property": ["r²SCAN+rVV10 single point with electric field gradients (10 atoms, 150 k-points): 39 s on 4 vCPUs (Intel Xeon)."]}}